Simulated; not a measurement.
{"formula": "CsEuBr3", "space_group": "Pnma", "property": "infrared spectrum", "method": {"name": "r²SCAN+rVV10, from the harmonic vibrations at Γ and the Born charges, with those charges from Berry phases, and with the electronic permittivity in HSE06", "program": "dft", "known_error": "In our tests of r²SCAN on 200 measured infrared and Raman lines of 41 crystals, half of the frequencies were within 1.6% and nine in ten within 7%, soft ones worst, but no intensity was compared with a measurement; none of those tests was on a magnet."}, "notes": ["In our tests HSE06's electronic permittivity was 5% below the measured one in MnO, but 20 and 51% above it in two compounds of Eu.", "By symmetry, the optical modes are 7Ag + 5B1g + 7B2g + 5B3g, seen in Raman spectra alone; 9B1u + 7B2u + 9B3u, seen in infrared spectra alone; and 8Au, seen in neither.", "Only a few kinds of bond are examined in naming a mode's motion, so it may also stretch others.", "The lines are at their harmonic, transverse frequencies. Stability away from Γ wasn't calculated. Intensities are areas, averaged over directions and for a mole of the formula as it's written. A relative one has the largest as 100, and is null where symmetry forbids the line. Brackets give the direction of the field that is absorbed. Only the main shares of the kinetic energy are given.", "The remaining notes are on the crystal's structure and ground state.", "r²SCAN can make the volume of a compound of divalent Eu 5% too small.", "r²SCAN puts europium's filled 4f states too high, so the real gap may be much wider than r²SCAN's.", "r²SCAN+rVV10 can choose the wrong magnetic order, or give one to a crystal that really has none."], "caution": "Some of these results are doubtful; see the notes after them.", "values": {"infrared_active_lines": 25, "strongest_line_cm-1": 149, "its_intensity_km_per_mol": 78.3, "total_intensity_km_per_mol": 360, "highest_polar_longitudinal_frequency_cm-1": 176, "lines": [{"frequency_cm-1": 26, "symmetry": "Au", "relative_intensity": null, "raman_active": false, "kinetic_energy": "Br 49%, Eu 35%, Cs 16%"}, {"frequency_cm-1": 29, "symmetry": "B1u (∥ c)", "relative_intensity": 0, "raman_active": false, "kinetic_energy": "Br 50%, Cs 42%"}, {"frequency_cm-1": 30, "symmetry": "Ag", "relative_intensity": null, "raman_active": true, "kinetic_energy": "Br 67%, Cs 33%"}, {"frequency_cm-1": 31, "symmetry": "B2u (∥ b)", "relative_intensity": 2, "raman_active": false, "kinetic_energy": "Eu 52%, Br 48%"}, {"frequency_cm-1": 32, "symmetry": "Ag", "relative_intensity": null, "raman_active": true, "kinetic_energy": "Br 60%, Cs 40%"}, {"frequency_cm-1": 33, "symmetry": "B3u (∥ a)", "relative_intensity": 4, "raman_active": false, "kinetic_energy": "Cs 58%, Br 34%"}, {"frequency_cm-1": 35, "symmetry": "B2g", "relative_intensity": null, "raman_active": true, "kinetic_energy": "Cs 56%, Br 44%"}, {"frequency_cm-1": 35, "symmetry": "Au", "relative_intensity": null, "raman_active": false, "kinetic_energy": "Br 52%, Cs 42%"}, {"frequency_cm-1": 37, "symmetry": "B1g", "relative_intensity": null, "raman_active": true, "kinetic_energy": "Br 93%"}, {"frequency_cm-1": 37, "symmetry": "B2g", "relative_intensity": null, "raman_active": true, "kinetic_energy": "Br 74%, Cs 26%"}, {"frequency_cm-1": 39, "symmetry": "Au", "relative_intensity": null, "raman_active": false, "kinetic_energy": "Eu 69%, Br 30%"}, {"frequency_cm-1": 42, "symmetry": "B1u (∥ c)", "relative_intensity": 6, "raman_active": false, "kinetic_energy": "Br 88%"}, {"frequency_cm-1": 44, "symmetry": "B2u (∥ b)", "relative_intensity": 2, "raman_active": false, "kinetic_energy": "Cs 40%, Eu 30%, Br 30%"}, {"frequency_cm-1": 45, "symmetry": "B1u (∥ c)", "relative_intensity": 0, "raman_active": false, "kinetic_energy": "Cs 44%, Eu 30%, Br 26%"}, {"frequency_cm-1": 45, "symmetry": "Au", "relative_intensity": null, "raman_active": false, "kinetic_energy": "Br 59%, Eu 31%"}, {"frequency_cm-1": 46, "symmetry": "B3g", "relative_intensity": null, "raman_active": true, "kinetic_energy": "Cs 88%"}, {"frequency_cm-1": 46, "symmetry": "Ag", "relative_intensity": null, "raman_active": true, "kinetic_energy": "Cs 69%, Br 31%"}, {"frequency_cm-1": 46, "symmetry": "B3u (∥ a)", "relative_intensity": 0, "raman_active": false, "kinetic_energy": "Eu 35%, Br 34%, Cs 31%"}, {"frequency_cm-1": 46, "symmetry": "B1g", "relative_intensity": null, "raman_active": true, "kinetic_energy": "Cs 53%, Br 47%"}, {"frequency_cm-1": 49, "symmetry": "B2g", "relative_intensity": null, "raman_active": true, "kinetic_energy": "Cs 75%, Br 25%"}, {"frequency_cm-1": 49, "symmetry": "B3u (∥ a)", "relative_intensity": 6, "raman_active": false, "kinetic_energy": "Br 77%"}, {"frequency_cm-1": 51, "symmetry": "Ag", "relative_intensity": null, "raman_active": true, "kinetic_energy": "Br 88%"}, {"frequency_cm-1": 51, "symmetry": "B3u (∥ a)", "relative_intensity": 0, "raman_active": false, "kinetic_energy": "Br 84%"}, {"frequency_cm-1": 52, "symmetry": "B2u (∥ b)", "relative_intensity": 15, "raman_active": false, "kinetic_energy": "Br 65%, Eu 34%"}, {"frequency_cm-1": 52, "symmetry": "B3g", "relative_intensity": null, "raman_active": true, "kinetic_energy": "Br 97%"}, {"frequency_cm-1": 55, "symmetry": "B1u (∥ c)", "relative_intensity": 21, "raman_active": false, "kinetic_energy": "Br 69%, Cs 16%"}, {"frequency_cm-1": 61, "symmetry": "B2g", "relative_intensity": null, "raman_active": true, "kinetic_energy": "Br 80%, Cs 20%"}, {"frequency_cm-1": 65, "symmetry": "B1u (∥ c)", "relative_intensity": 8, "raman_active": false, "kinetic_energy": "Br 86%"}, {"frequency_cm-1": 66, "symmetry": "B3u (∥ a)", "relative_intensity": 19, "raman_active": false, "kinetic_energy": "Br 80%, Cs 16%"}, {"frequency_cm-1": 66, "symmetry": "Au", "relative_intensity": null, "raman_active": false, "kinetic_energy": "Br 56%, Cs 30%"}, {"frequency_cm-1": 68, "symmetry": "B2u (∥ b)", "relative_intensity": 33, "raman_active": false, "kinetic_energy": "Br 56%, Cs 33%"}, {"frequency_cm-1": 70, "symmetry": "Ag", "relative_intensity": null, "raman_active": true, "kinetic_energy": "Br 74%, Cs 26%"}, {"frequency_cm-1": 73, "symmetry": "B2g", "relative_intensity": null, "raman_active": true, "kinetic_energy": "Br 92%"}, {"frequency_cm-1": 74, "symmetry": "B1u (∥ c)", "relative_intensity": 14, "raman_active": false, "kinetic_energy": "Cs 48%, Br 47%"}, {"frequency_cm-1": 74, "symmetry": "B3u (∥ a)", "relative_intensity": 21, "raman_active": false, "kinetic_energy": "Br 48%, Cs 43%"}, {"frequency_cm-1": 75, "symmetry": "B1g", "relative_intensity": null, "raman_active": true, "kinetic_energy": "Br 61%, Cs 39%"}, {"frequency_cm-1": 77, "symmetry": "Ag", "relative_intensity": null, "raman_active": true, "kinetic_energy": "Br 80%, Cs 20%"}, {"frequency_cm-1": 79, "symmetry": "B3g", "relative_intensity": null, "raman_active": true, "kinetic_energy": "Br 90%"}, {"frequency_cm-1": 84, "symmetry": "B2g", "relative_intensity": null, "raman_active": true, "kinetic_energy": "Br 84%, Cs 16%"}, {"frequency_cm-1": 108, "symmetry": "B2u (∥ b)", "relative_intensity": 6, "raman_active": false, "kinetic_energy": "Eu 88%", "motion": "stretches Eu–Br"}, {"frequency_cm-1": 109, "symmetry": "B3u (∥ a)", "relative_intensity": 3, "raman_active": false, "kinetic_energy": "Eu 88%", "motion": "stretches Eu–Br"}, {"frequency_cm-1": 109, "symmetry": "B1u (∥ c)", "relative_intensity": 7, "raman_active": false, "kinetic_energy": "Eu 92%", "motion": "stretches Eu–Br"}, {"frequency_cm-1": 110, "symmetry": "Au", "relative_intensity": null, "raman_active": false, "kinetic_energy": "Eu 88%", "motion": "stretches Eu–Br"}, {"frequency_cm-1": 111, "symmetry": "B1u (∥ c)", "relative_intensity": 2, "raman_active": false, "kinetic_energy": "Eu 90%", "motion": "stretches Eu–Br"}, {"frequency_cm-1": 116, "symmetry": "B3u (∥ a)", "relative_intensity": 2, "raman_active": false, "kinetic_energy": "Eu 84%, Br 16%", "motion": "stretches Eu–Br"}, {"frequency_cm-1": 134, "symmetry": "B1g", "relative_intensity": null, "raman_active": true, "kinetic_energy": "Br 100%", "motion": "stretches Eu–Br"}, {"frequency_cm-1": 134, "symmetry": "Ag", "relative_intensity": null, "raman_active": true, "kinetic_energy": "Br 100%", "motion": "stretches Eu–Br"}, {"frequency_cm-1": 135, "symmetry": "B3g", "relative_intensity": null, "raman_active": true, "kinetic_energy": "Br 100%", "motion": "stretches Eu–Br"}, {"frequency_cm-1": 148, "symmetry": "Au", "relative_intensity": null, "raman_active": false, "kinetic_energy": "Br 72%, Eu 28%", "motion": "stretches Eu–Br"}, {"frequency_cm-1": 148, "symmetry": "B1u (∥ c)", "relative_intensity": 88, "raman_active": false, "kinetic_energy": "Br 72%, Eu 28%", "motion": "stretches Eu–Br"}, {"frequency_cm-1": 149, "symmetry": "B2u (∥ b)", "relative_intensity": 0, "raman_active": false, "kinetic_energy": "Br 71%, Eu 29%", "motion": "stretches Eu–Br"}, {"frequency_cm-1": 149, "symmetry": "B3u (∥ a)", "relative_intensity": 100, "raman_active": false, "kinetic_energy": "Br 72%, Eu 28%", "motion": "stretches Eu–Br"}, {"frequency_cm-1": 152, "symmetry": "Au", "relative_intensity": null, "raman_active": false, "kinetic_energy": "Br 71%, Eu 29%", "motion": "stretches Eu–Br"}, {"frequency_cm-1": 152, "symmetry": "B2u (∥ b)", "relative_intensity": 98, "raman_active": false, "kinetic_energy": "Br 72%, Eu 28%", "motion": "stretches Eu–Br"}, {"frequency_cm-1": 152, "symmetry": "B1g", "relative_intensity": null, "raman_active": true, "kinetic_energy": "Br 99%", "motion": "stretches Eu–Br"}, {"frequency_cm-1": 153, "symmetry": "B2g", "relative_intensity": null, "raman_active": true, "kinetic_energy": "Br 100%", "motion": "stretches Eu–Br"}, {"frequency_cm-1": 157, "symmetry": "B3g", "relative_intensity": null, "raman_active": true, "kinetic_energy": "Br 100%", "motion": "stretches Eu–Br"}]}, "structure": {"cell": {"a": 8.345, "b": 11.693, "c": 8.01}, "sites": [["Cs", "4c", 0.0612, 0.25, 0.4818], ["Eu", "4a", 0, 0, 0], ["Br", "4c", 0.4924, 0.25, 0.5681], ["Br", "8d", 0.1998, 0.5352, 0.6959]], "relaxed_in": "r²SCAN+rVV10", "starting_structure": "a measured one from the Crystallography Open Database"}, "ground_state": {"method": "r²SCAN+rVV10", "program": "dft", "energy_above_hull_meV_per_atom": 19, "magnetic_order": "ferromagnetic", "kind_of_order_is_decided_in_this_method": false}, "notes_on_the_results": {"notes": ["The second strongest line, at 152 cm⁻¹, is 98% as strong as the strongest, so a small error could make them change places.", "The Born charges, as means over directions and each element's atoms, are 1.28 for Cs, 2.50 for Eu and −1.26 for Br. A line's dipole needn't follow from the mean Born charges, since their principal values run from −1.99 to −0.84 for Br.", "The remaining notes are on the crystal's structure and ground state.", "The magnetic order is undecided, since the lowest states are too close to rank with confidence.", "The gap depends on the order: in r²SCAN+rVV10 and on the same k-points, another state, with opposed spins and no net moment, has a gap that is 0.08 eV wider."]}, "run_times": {"this_property": ["r²SCAN+rVV10 finite-difference Γ-point phonons with their ground state (20 atoms, 36 k-points, spin-polarised): 9.4 min on 16 vCPUs (AMD EPYC).", "r²SCAN+rVV10 single point with Berry-phase polarisation, 18 runs (20 atoms, 100 k-points, spin-polarised): 33 s to 2.1 min each on 16 vCPUs (AMD EPYC), summing to 29 min.", "HSE06 single point (20 atoms, 18 k-points, spin-polarised): 95 s on 16 vCPUs (AMD EPYC).", "HSE06 DFPT permittivity and Born charges with their ground state (20 atoms, 18 k-points, further k-points of its own for the field's response, spin-polarised): 14 min on 32 vCPUs (AMD EPYC).", "Together these used 18 vCPU-hours."]}}